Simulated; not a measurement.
{"formula": "ZrVO4", "space_group": "P2/c", "property": "refractive index and optical absorption", "method": {"name": "r²SCAN+U by independent particles, moved to HSE06's gap, without excitons, local fields, phonons or spin–orbit coupling", "program": "dft", "known_error": "We have no test on magnets, and in our tests on 54 other crystals with direct gaps over 1.2 eV, it missed the refractive index measured below the gap by 3% on average."}, "notes": ["The onsets share the error of HSE06's gap. In our tests on seven magnetic oxides of Ti or V, HSE06's gap was 0.9 to 2.2 eV wider than the measured one.", "The remaining notes are on the crystal's structure and ground state.", "r²SCAN+U can choose the wrong magnetic order, or give one to a crystal that really has none.", "A U can give moments to a compound with one d electron that really has none, as it does the metal SrVO₃, and VO₂, whose ions really pair."], "caution": "Some of these results are doubtful; see the notes after them.", "structure": {"cell": {"a": 4.865, "b": 5.152, "c": 5.022, "beta": 97}, "sites": [["Zr", "2e", 0, 0.2387, 0.25], ["V", "2f", 0.5, 0.6964, 0.25], ["O", "4g", 0.2376, 0.0811, 0.5959], ["O", "4g", 0.2547, 0.4345, 0.9836]], "relaxed_in": "r²SCAN+U (U = 1 eV on V)", "starting_structure": "a calculated one from the Alexandria database"}, "values": {"refractive_index_at_long_wavelengths": 2.29, "electronic_permittivity": 5.23, "refractive_index_at_589_nm": 2.36, "refractive_index_at_589_nm_by_polarisation": {"along b": 2.3, "at 12° from c": 2.32, "at 19° from a": 2.45}, "birefringence_at_long_wavelengths": 0.133, "birefringence_at_589_nm": 0.146, "abbe_number": 23, "onset_of_direct_absorption_at_1_per_μm_eV": 3.05, "onset_above_band_gap_eV": 0.12, "onset_of_direct_absorption_at_10_per_μm_eV": 4.74, "direct_absorption_at_589_nm_per_μm": 0, "efficiency_of_an_ideal_solar_cell_0.5_μm_thick_by_direct_absorption_percent": 3.1}, "ground_state": {"method": "r²SCAN+U", "program": "dft", "energy_above_hull_meV_per_atom": 2, "magnetic_order": "antiferromagnetic"}, "notes_on_the_results": {"notes": ["Every transition is moved up by 1.58 eV, which makes the least direct gap 3.01 eV, as in HSE06. The band gap in HSE06 is 2.93 eV, and without phonons nothing is absorbed between the two.", "The transition across r²SCAN+U's least direct gap is weak: its Kane energy 2|p|²/m is 0.03 eV, as a mean over polarisations. That is summed over the 2 transitions within about 0.03 eV of the lowest. The first transition at that point whose mean Kane energy is 1 eV or more lies 2.34 eV higher.", "Some polarisation reaches 1 per μm at 3.01 eV, and at 3.22 eV all of them do, a spread of 0.21 eV. The first polarisation lies along b and the last at 5° from a, 90° apart.", "Up to 10 eV, the mean ε₂, smoothed, has peaks of 0.40 at 3.3 eV, 0.52 at 3.9 eV and 8.3 at 8.3 eV.", "Sunlight (AM1.5G) offers 2.3 mA/cm² above the band gap of 2.93 eV, of which a film 500 nm thick on a mirror, with no reflection at its front, absorbs 1.3 by direct transitions. With only the radiative loss of a perfect absorber with that gap, a film's efficiency would be 3.1%. That is as uncertain as the absorption near the edge.", "The shift exceeds the gap that it corrects, so the strength of the absorption near the edge is uncertain. Where that absorption is strong, the index is uncertain too, even at long wavelengths. In a magnet one shift for all transitions is crude, and those within an ion's own shell, which colour many such crystals, are missing."]}, "run_times": {"this_property": ["HSE06 single point with band energies (24 atoms, 36 k-points, bands at 3 k-points, spin-polarised): 4.7 min on 16 vCPUs (AMD EPYC).", "r²SCAN+U single point with independent-particle optics, 2 runs (24 atoms, 144 k-points, spin-polarised): 20 s (1 k-point for the optics, 70 empty bands) and 10 min (100 empty bands) on 16 vCPUs (AMD EPYC).", "Together these used 4.0 vCPU-hours."]}}